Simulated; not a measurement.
{"formula": "La2O3", "space_group": "Ia-3", "property": "surface energy and band edges", "of": {"face": "(3 2 1)", "terminations": ["O (out of LaO2), with LaO (out of LaO2) at 0.44 Å, La2O at 0.79 Å, La at 0.89 Å, 3 O (out of LaO4) at 1.06 Å, O at 1.27 Å, LaO at 1.46 Å, 2 O (out of 3 O) at 1.61 Å and 2 La at 1.74 Å beneath it as cut", "O (out of 3 O), with LaO (out of LaO4) at 0.53 Å, O (out of LaO2) at 1.15 Å, 2 La at 1.37 Å, LaO (out of LaO2) at 1.59 Å and La2O at 1.94 Å beneath it as cut"]}, "method": {"name": "r²SCAN on a slab", "program": "dft"}, "notes": ["The cut isn't flat, but goes round some atoms.", "The cut breaks 14.0 La–O (2.42 to 2.50 Å) bonds per nm², for the two new faces together.", "The slab's two sides differ, so its energy and stress are their means, and any pair of numbers is in the order of the terminations.", "The slab is bare and stoichiometric. A learned potential (PET-OMat) chose its cut.", "The remaining notes are on the crystal's structure and ground state.", "The gap in r²SCAN is typically 20 to 30% too narrow, by our tests."], "caution": "Some of these results are doubtful; see the notes after them.", "structure": {"cell": {"a": 11.38}, "sites": [["La", "8a", 0, 0, 0], ["La", "24d", 0.2789, 0, 0.25], ["O", "48e", 0.102, 0.1392, 0.6285]], "relaxed_in": "r²SCAN", "starting_structure": "a calculated one from the Materials Project", "slab": {"atoms": 240, "thickness_A": 18.2, "surface_cell": {"a": 9.86, "b": 24.8, "gamma": 97.6}}}, "values": {"mean_surface_energy_J_per_m2": null, "ionisation_energy_eV": null, "electron_affinity_eV": null}, "ground_state": {"method": "r²SCAN", "program": "dft", "energy_above_hull_meV_per_atom": 0, "magnetic_order": "none"}, "notes_on_the_results": {"notes": ["As cut, the slab has an electric field inside, from a polar cut or from charge that passes between its sides, and it wasn't relaxed. Another termination of this face needn't have one. Such a field tilts a slab's levels, and makes its energy depend on its thickness. So its figures are unreliable, and none is given as a value."], "on_the_method": {"known_error": "None applies, since it gives no value."}}, "run_times": {"this_property": ["The learned potential PET-OMat, first guess at the structure, which DFT may not use (40 atoms): 7 s on 4 vCPUs (Intel Xeon).", "The learned potential PET-OMat, screening and relaxations of candidate slabs, 7 runs: from 10 s (at most 128 atoms) to 4.6 min (at most 128 atoms, 5 faces) on 16 vCPUs, summing to 14 min.", "r²SCAN relaxation in a fixed cell, 5 runs (cell with vacuum): from 5.4 min (80 atoms, 4 k-points, 4 steps) to 54 min (200 atoms, 2 k-points, 6 steps) on 16 vCPUs (AMD EPYC), summing to 1.7 h.", "r²SCAN relaxation in a fixed cell, 3 runs (2 k-points, cell with vacuum): from 64 min (200 atoms, 15 steps) to 66 min (280 atoms, 7 steps) on 32 vCPUs (AMD EPYC), summing to 3.3 h.", "r²SCAN single point, 10 runs: from 64 s (80 atoms, 4 k-points, cell with vacuum) to 25 min (200 atoms, 2 k-points, cell with vacuum) on 16 vCPUs (AMD EPYC), summing to 94 min.", "r²SCAN single point, 4 runs (40 atoms): from 22 s (3×3×3 k-mesh) to 54 s (24 k-points) on 4 vCPUs (AMD EPYC), summing to 2.5 min.", "r²SCAN single point, 4 runs (cell with vacuum): from 10 min (280 atoms, 2 k-points) to 2.2 h (240 atoms, 18 k-points) on 32 vCPUs (AMD EPYC), summing to 3.0 h.", "r²SCAN single point with band energies, 3 runs (cell with vacuum): from 14 min (240 atoms, 4 k-points, bands at 6 k-points) to 46 min (280 atoms, 2 k-points, bands at 9 k-points) on 32 vCPUs, summing to 98 min.", "r²SCAN single point with band energies, 2 runs (40 atoms, bands at 1 k-point): 22 s (2×2×2 k-mesh) and 28 s (3×3×3 k-mesh) on 4 vCPUs (AMD EPYC).", "r²SCAN single point with band energies (120 atoms, 9 k-points, bands at 14 k-points, cell with vacuum): 24 min on 16 vCPUs (AMD EPYC).", "HSE06 single point with band energies (40 atoms, 2×2×2 k-mesh, bands at 1 k-point): 2.0 min on 16 vCPUs (AMD EPYC).", "HSE06 single point, 2 runs (cell with vacuum): 50 min (80 atoms, 4 k-points) and 52 min (160 atoms, 1 k-point) on 32 vCPUs.", "HSE06 single point, out of memory, 2 runs (200 atoms, 2 k-points, cell with vacuum): 20 s to 1.7 min each on 16 vCPUs (AMD EPYC).", "Together these used 371 vCPU-hours.", "These runs were for 5 cuts of its faces together."]}}